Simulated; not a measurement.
{"formula": "ScIrZn", "space_group": "P-62m", "property": "electric field gradients and quadrupole couplings", "method": {"name": "r²SCAN", "program": "dft", "known_error": "These runs use's own PAW data, which differ from the ground state's."}, "notes": ["The gradients are for atoms at rest. Vzz is the tensor's principal value of largest size. A coupling is the size of eQVzz/h, for the isotope's tabulated quadrupole moment Q (Stone, IAEA, INDC(NDS)-0833, 2021). A site's number counts its element's sites in the structure's order.", "Spin–orbit coupling is left out, which can move the gradients at and beside Ir. In our tests it moved some heavy elements' by next to nothing, and Bi's in Bi₂Se₃ by over half."], "caution": "Some of these results are doubtful; see the notes after them.", "structure": {"cell": {"a": 7.335, "c": 3.157}, "sites": [["Sc", "3f", 0.3835, 0, 0], ["Ir", "1a", 0, 0, 0], ["Ir", "2d", "1/3", "2/3", 0.5], ["Zn", "3g", 0.7177, 0, 0.5]], "relaxed_in": "r²SCAN", "starting_structure": "a calculated one from the Alexandria database"}, "values": {"sites": {"Sc": {"Vzz_1e21_V_per_m2": -2.24, "asymmetry": 0.97, "isotope": "45Sc", "quadrupole_coupling_size_MHz": 11.9, "highest_NQR_line_MHz": 2.3}, "Ir1": {"Vzz_1e21_V_per_m2": -2.55, "asymmetry": 0.0, "Vzz_axis": "along c", "isotope": "191Ir", "quadrupole_coupling_size_MHz": 50.3, "highest_NQR_line_MHz": 25.1}, "Ir2": {"Vzz_1e21_V_per_m2": 6.71, "asymmetry": 0.0, "Vzz_axis": "along c", "isotope": "191Ir", "quadrupole_coupling_size_MHz": 132, "highest_NQR_line_MHz": 66.2}, "Zn": {"Vzz_1e21_V_per_m2": 5.57, "asymmetry": 0.76, "isotope": "67Zn", "quadrupole_coupling_size_MHz": 16.4, "highest_NQR_line_MHz": 4.52}}}, "ground_state": {"method": "r²SCAN", "program": "dft", "energy_above_hull_meV_per_atom": 96, "magnetic_order": "none"}, "notes_on_the_results": {"notes": ["At Ir1, a coarser mesh of k-points changes the gradient by 9%.", "By Löwdin's projections in the DFT code, Ir1's d orbitals hold 8.51 electrons, and dxy + dx²−y² − (dxz + dyz)/2 − dz² is +0.16, with z along the axis of Vzz; Ir2's d orbitals hold 8.29 electrons, and dxy + dx²−y² − (dxz + dyz)/2 − dz² is +0.11, with z along the axis of Vzz. These counts move charge from anions to cations, so they compare only between sites with like neighbours, and to about 0.03 electron. A positive imbalance makes Vzz more positive, but uneven p orbitals, which aren't counted, often outweigh it.", "The gradient at Ir1 and Ir2 is less sure than the known error says.", "At Sc and Zn, a coarser mesh of k-points may change the gradient by up to a quarter, or by 0.04 × 10²¹ V/m² where it is small.", "Where the asymmetry is near 1, Vzz's sign and axis say little."]}, "run_times": {"this_property": ["r²SCAN single point with electric field gradients (9 atoms, 3,146 k-points): 1.8 min on 4 vCPUs (Intel Xeon).", "r²SCAN single point with electric field gradients on a coarser k-mesh as a check (9 atoms, 1,620 k-points): 2.1 min on 4 vCPUs (Intel Xeon).", "r²SCAN single point (9 atoms, 784 k-points): 38 s on 4 vCPUs (Intel Xeon).", "Together these used 18 vCPU-minutes."]}}